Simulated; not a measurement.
{"formula": "BaBiVO5", "space_group": "P-1", "property": "dielectric response", "method": {"name": "r²SCAN perturbation theory, at 0 K", "program": "dft", "known_error": "In our tests of r²SCAN on salts of Pb or Bi, without spin–orbit coupling, the static permittivity was typically 17% from the measured one and up to 68% (12 crystals), and no electronic permittivity under 10 was compared with a measurement."}, "notes": ["The indices and the reflectance, at normal incidence, hold well below the gap and above the vibrations, and the polarisability is by Clausius and Mossotti's relation. A single permittivity is a mean over directions, and the single index and the reflectance follow from the mean electronic permittivity. The principal indices are listed lowest first, and the birefringence is their spread.", "Tensors have x along a and y in the plane of a and b, and a Born tensor is that of the atom at its site's listed position, with a row for each direction of the field. An element's sites are numbered in the structure's order.", "The listed frequencies are harmonic, at Γ and transverse, with each degenerate set given once. Stability away from Γ wasn't calculated.", "The remaining notes are on the crystal's structure and ground state.", "With spin–orbit coupling a gap in r²SCAN is usually too narrow, so it needn't be nearer the real one than the gap without."], "values": {"static_permittivity": 15.1, "electronic_permittivity": 3.98, "ionic_permittivity": 11.2, "refractive_index": 1.99, "principal_refractive_indices": [1.877, 2.02, 2.081], "birefringence": 0.204, "reflectance_below_the_gap": 0.11, "electronic_polarisability_Å3_per_formula_unit": 16.4, "static_permittivity_tensor": [[12.7, -4.2, 3.6], [-4.2, 18.6, 1.1], [3.6, 1.1, 14.1]], "electronic_permittivity_tensor": [[3.74, -0.16, 0.32], [-0.16, 4.08, -0.01], [0.32, -0.01, 4.11]], "born_charges_e": [{"site": "Ba", "mean": 2.78, "tensor": [[3.08, 0.1, -0.15], [0.23, 2.47, -0.06], [-0.23, -0.05, 2.8]]}, {"site": "Bi", "mean": 4.16, "tensor": [[3.52, -0.88, 0.94], [-0.9, 4.75, 0.62], [1.3, -0.09, 4.22]]}, {"site": "V", "mean": 3.66, "tensor": [[3.1, 0.04, 0.81], [-0.11, 3.81, -0.71], [0.05, 0.36, 4.08]]}, {"site": "O1", "mean": -2.13, "tensor": [[-1.51, -0.46, -0.83], [-0.37, -1.08, -0.45], [-0.84, -0.74, -3.81]]}, {"site": "O2", "mean": -1.66, "tensor": [[-2.41, -0.05, 0.88], [-0.14, -1.0, 0.36], [0.92, 0.24, -1.57]]}, {"site": "O3", "mean": -2.26, "tensor": [[-2.22, 0.04, -0.6], [-0.16, -1.39, -0.09], [-0.24, 0.39, -3.19]]}, {"site": "O4", "mean": -2.25, "tensor": [[-1.21, 0.04, -0.18], [-0.17, -4.61, -0.4], [-0.2, -0.7, -0.94]]}, {"site": "O5", "mean": -2.3, "tensor": [[-2.36, 1.18, -0.87], [1.62, -2.95, 0.74], [-0.75, 0.6, -1.59]]}], "infrared_active_frequencies_cm-1": [74, 89, 108, 119, 127, 150, 163, 193, 208, 262, 312, 337, 350, 373, 394, 397, 513, 724, 814, 824, 872], "permittivity_that_each_adds": [0.48, 0.31, 1.05, 1.39, 1.82, 2.05, 0.96, 0.73, 0.03, 0.38, 0.42, 0.01, 0.14, 0.01, 0.21, 0.02, 0.34, 0.45, 0.15, 0.15, 0.07], "other_optical_frequencies_cm-1": [59, 76, 85, 95, 102, 112, 130, 146, 170, 173, 195, 207, 248, 325, 342, 367, 383, 404, 444, 542, 731, 789, 825, 882], "highest_polar_longitudinal_frequency_cm-1": 912}, "structure": {"cell": {"a": 6.182, "b": 7.26, "c": 7.247, "alpha": 106.83, "beta": 101.57, "gamma": 109.85}, "sites": [["Ba", "2i", 0.1899, 0.3349, 0.1258], ["Bi", "2i", 0.3939, 0.9572, 0.7473], ["V", "2i", 0.1756, 0.3571, 0.652], ["O", "2i", 0.0369, 0.1827, 0.4018], ["O", "2i", 0.0339, 0.6413, 0.2328], ["O", "2i", 0.2737, 0.9685, 0.9989], ["O", "2i", 0.3432, 0.6066, 0.6607], ["O", "2i", 0.3814, 0.2949, 0.7927]], "relaxed_in": "r²SCAN", "starting_structure": "a guess, made by putting other elements into another crystal's structure, and relaxing or resizing it with learned potentials"}, "ground_state": {"method": "r²SCAN", "program": "dft", "energy_above_hull_meV_per_atom": 0, "magnetic_order": "none"}, "notes_on_the_results": {"notes": ["Of the 11.2 that the ions add to the mean permittivity, 2.05 comes from the vibration at 150 cm⁻¹ (kinetic energy 43% O, 32% Ba and 23% V), 1.82 from that at 127 cm⁻¹ (44% O, 29% Ba and 25% V) and 1.39 from that at 119 cm⁻¹ (39% Ba, 32% O and 21% Bi). The lowest vibration that adds 0.1 or more is at 74 cm⁻¹ (45% Bi, 41% Ba and 11% O), and adds 0.48. The polar vibrations' mean frequency, weighted by what each adds and taken over inverse squares, is 137 cm⁻¹.", "The lowest optical vibration's kinetic energy is 61% Ba, 20% Bi and 11% O, and the highest one's 81% O and 19% V.", "The structure's symmetry forbids piezoelectricity.", "The remaining notes are on the crystal's structure and ground state.", "Without spin–orbit coupling, a wide gap in r²SCAN of an oxide of Bi is typically within about 10% of the measured edge of absorption."]}, "run_times": {"this_property": ["r²SCAN DFPT Γ-point phonons, permittivity and Born charges with their ground state (16 atoms, 36 k-points, further k-points of its own for the field's response): 46 s on 16 vCPUs (Intel Xeon)."]}}